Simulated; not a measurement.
{"formula": "Cs2HgSn3Se8", "space_group": "P2_12_12_1", "property": "relaxed structure and ground state", "method": {"name": "AM05", "program": "VASP 6.6.1", "in_general": "The crystal is relaxed with density functional theory in VASP, a plane-wave PAW code, using AM05, a GGA functional, with spin. DFT starts from a learned potential's guess (PET-MAD or PET-OMat) where that lies near the starting structure, and from the starting structure too where the guess goes far. A few collinear magnetic orders are tried wherever a moment survives, and the relaxation keeps the starting symmetry unless such an order lowers it. All this is at 0 K, for perfectly ordered crystals, without zero-point energy, spin–orbit coupling, a Hubbard U or long-range dispersion forces. VASP gives the energies, forces and stresses, and our own optimiser moves the atoms and the cell, with the stress corrected for the finite cutoff."}, "structure": {"cell": {"a": 8.073, "b": 13.568, "c": 18.72}, "sites": [["Cs", "4a", 0.2351, 0.21, 0.1579], ["Cs", "4a", 0.2489, 0.126, 0.5501], ["Hg", "4a", 0.0195, 1.004, 0.3474], ["Sn", "4a", 0.0146, 0.4751, 0.6531], ["Sn", "4a", 0.2311, 0.4406, 0.9837], ["Sn", "4a", 0.2331, 0.448, 0.3209], ["Se", "4a", 0.0015, 0.1002, 0.9517], ["Se", "4a", 0.0039, 0.0977, 0.7411], ["Se", "4a", 0.0274, 0.885, 0.233], ["Se", "4a", 0.032, 0.8835, 0.4607], ["Se", "4a", 0.232, 0.63, 0.1575], ["Se", "4a", 0.234, 0.6242, 0.9482], ["Se", "4a", 0.2345, 0.8649, 0.8503], ["Se", "4a", 0.2369, 0.6308, 0.3569]], "relaxed_in": "AM05", "starting_structure": "a measured one from the Crystallography Open Database", "before_relaxation": {"space_group": "P2_12_12_1", "cell": {"a": 7.92, "b": 12.666, "c": 18.538}, "sites": [["Cs", "4a", 0.2402, 0.1832, 0.1584], ["Cs", "4a", 0.2488, 0.1242, 0.5498], ["Hg", "4a", 0.0189, 0.9973, 0.3472], ["Sn", "4a", 0.01, 0.4798, 0.6531], ["Sn", "4a", 0.2326, 0.4255, 0.9847], ["Sn", "4a", 0.2382, 0.4464, 0.3223], ["Se", "4a", 0.0059, 0.1164, 0.9496], ["Se", "4a", 0.0127, 0.1059, 0.7381], ["Se", "4a", 0.027, 0.8781, 0.2291], ["Se", "4a", 0.0354, 0.8682, 0.4592], ["Se", "4a", 0.2345, 0.6315, 0.1593], ["Se", "4a", 0.2362, 0.6218, 0.9526], ["Se", "4a", 0.2376, 0.8602, 0.8518], ["Se", "4a", 0.2431, 0.6429, 0.3557]]}}, "values": {"volume_Å3_per_atom": 36.62, "density_g_per_cm3": 4.71, "formation_energy_eV_per_atom": -0.609, "band_gap_eV": 1.28, "least_direct_gap_eV": 1.29, "magnetic_order": "none"}, "measured": ["Measured at an unlisted temperature: a = 7.920 Å, b = 12.666 Å and c = 18.538 Å (Morris et al., Chemistry of Materials, 2013; COD 4001815). The relaxed volume is 10.3% larger. In the measured cell, the relaxed fractional coordinates put the farthest atom 0.34 Å from its measured place. One Cs atom's nearest Cs in the measured crystal lies at 4.38 Å, and in the relaxed one those two lie 4.99 Å apart. Either the calculation or the measurement may be at fault, since published coordinates are often much less sure than the cell."], "notes_on_the_results": {"notes": ["Relaxed Cs₂HgSn₃Se₈: space group P2_12_12_1, 56 atoms in the primitive cell, 36.62 Å³ per atom, 4.71 g/cm³", "Neighbours: Cs1 has 8 Se at 3.75 to 4.40 Å [1 more Se at 4.55 Å]. Cs2 has 9 Se at 3.74 to 4.17 Å. Hg has 4 Se (1 at 2.66, 1 at 2.67 and 2 at 2.68 Å) [HgSe₄ tetrahedron, angles 98 to 117°]. Sn1, Sn2 and Sn3 have 4 Se at 2.48 to 2.60 Å [SnSe₄ tetrahedron, angles 97 to 118°]. Se1, Se2 and Se8 have 2 Sn at 2.55 to 2.60 Å (83 to 100° apart) and 2 Cs at 3.88 to 4.40 Å. Se3 and Se7 have 1 Sn at 2.48 to 2.51 Å, 1 Hg at 2.67 to 2.68 Å (Sn–Se–Hg 96 to 101°) and 2 Cs at 3.74 to 3.87 Å. Se4 has 1 Sn at 2.49 Å, 1 Hg at 2.68 Å (Sn–Se–Hg 96°) and 3 Cs (1 at 3.89, 1 at 4.09 and 1 at 4.33 Å). Se5 has 1 Sn at 2.50 Å, 1 Hg at 2.66 Å (Sn–Se–Hg 105°) and 1 Cs at 3.88 Å. Se6 has 2 Sn at 2.58 and 2.59 Å (83° apart) and 3 Cs (1 at 3.89, 1 at 3.90 and 1 at 4.17 Å). The shortest Sn–Sn distance is 3.41 Å and Hg–Sn 3.83 Å.", "Formation energy: −0.609 eV per atom, from bcc Cs (space group Im-3m), solid Hg (space group R-3m), grey Sn (space group Fd-3m) and trigonal Se (space group P3_121).", "Magnetism: no moments survive from a start with parallel spins.", "Band gap (AM05): 1.28 eV, indirect, from the zone-boundary point k = (0.5, 0.5, 0) to Γ. The least direct gap is 1.29 eV, at Γ. Here k is in the reciprocal axes of the conventional cell."]}, "run_times": {"this_calculation": ["The learned potential PET-MAD, first guess at the structure, which DFT may not use (56 atoms): 12 s on 4 vCPUs (AMD EPYC).", "VASP, AM05 single point (56 atoms, 4 k-points, spin-polarised, light settings): 4.9 h on 32 vCPUs (Intel Xeon).", "The learned potential PET-OMat, finite-difference Hessian to precondition DFT's relaxation, 3 runs (56 atoms): 17 to 19 s each on 4 vCPUs, summing to 53 s.", "VASP, AM05 relaxation, 3 runs (56 atoms): from 41 min (4 k-points, 3 steps) to 2.0 h (4 k-points, 9 steps) on 32 vCPUs (AMD EPYC), summing to 4.4 h.", "VASP, AM05 single point with band energies (56 atoms, 6 k-points, bands at 107 k-points): 9.6 h on 32 vCPUs (AMD EPYC).", "Together these used 604 vCPU-hours."]}}